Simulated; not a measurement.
{"formula": "Hf6CO", "space_group": "P-31c", "property": "orbital make-up of the electronic states", "method": {"name": "r²SCAN, with Löwdin's projections of the states", "program": "our DFT code", "known_error": "In our tests on 61 crystals, our DFT code and VASP agreed within 0.05 eV on a centre and 1 point on a share nine times in ten, but another choice of orbitals often changes a share by 10 to 60% of itself, and typically moves a centre by 0.1 eV, or by 0.3 for an early metal's d and 0.7 for a metal's p."}, "notes": ["Our DFT code projects the states on free atoms' orbitals, made orthogonal by Löwdin's method, and our own script averages over energy, so counts and shares are approximate.", "A shell's centre is the mean energy of the middle 80% of its filled states, over all its element's atoms, and its marks are the means around their 10% and 90% points. Its count includes its share of the bonds, so a formally empty shell has one too.", "What a shell has below the lowest energy that is counted, as in the 2s bands of N, O and F, is left out, so its count can be short.", "Energies are from the Fermi level, and states are counted down to −12 eV. A shell may have gaps between its marks, so its centre is a mean and needn't be a level. Weight in a distant band can pull a mark far out, and the centre too.", "Densities of states are of both spins, and are converged to about 5%, except beside narrow peaks and in dips. Those at the Fermi level are averaged over about 0.1 eV, so beside a steep edge they take in its tail.", "The rest of the states lies in shells that aren't named, such as most elements' outer s, or in no orbital, as between the atoms. Most metals' empty p shells aren't projected on, so their neighbours' counts and shares take in part of that weight.", "These states are calculated without spin–orbit coupling, which would split Hf 5d."], "values": {"filled_shells": {"Hf 5d": {"electrons_per_atom": 2.9, "centre_eV": -1.85, "lower_mark_eV": -5.6, "upper_mark_eV": -0.5}, "C 2p": {"electrons_per_atom": 3.3, "centre_eV": -3.63, "lower_mark_eV": -4.8, "upper_mark_eV": -1.3}, "O 2p": {"electrons_per_atom": 4.8, "centre_eV": -7.29, "lower_mark_eV": -7.5, "upper_mark_eV": -5.1}}, "states_at_the_fermi_level_per_eV_per_atom": 0.22, "mean_states_per_eV_per_atom_in_ranges_from_the_fermi_level": {"−1.5 to 0 eV": 0.88, "−0.3 to 0 eV": 0.33, "0 to 0.3 eV": 0.43, "0 to 1.5 eV": 0.63}, "shares_at_the_fermi_level_percent": {"Hf 5d": 89, "C 2p": 3, "O 2p": 1, "the rest": 7}, "states_at_the_fermi_level_per_eV_per_atom_of_its_element": {"Hf 5d": 0.26, "C 2p": 0.055, "O 2p": 0.02}}, "structure": {"cell": {"a": 5.595, "c": 10.437}, "sites": [["Hf", "12i", 0.0093, 0.3307, 0.1236], ["C", "2b", 0, 0, 0], ["O", "2c", "1/3", "2/3", 0.25]], "relaxed_in": "r²SCAN", "starting_structure": "a calculated one from the Alexandria database"}, "ground_state": {"method": "r²SCAN", "program": "our DFT code", "energy_above_hull_meV_per_atom": 43, "magnetic_order": "none"}, "notes_on_the_results": {"notes": ["Within 1.5 eV of the Fermi level the density of states, per eV and atom and averaged over about 0.1 eV, is highest (1.11) at −1.35 eV. It stays above half of that from −1.63 to −0.28 eV, which reaches beyond those 1.5 eV. Within 1.5 eV of the Fermi level it is lowest (0.22) at the Fermi level."]}, "run_times": {"this_property": ["Our DFT code, r²SCAN single point with density of states (16 atoms, 256 k-points, 1,372-point k-mesh for the density of states): 53 s on 16 vCPUs (AMD EPYC)."]}}